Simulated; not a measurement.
{"formula": "LiPr2OsO6", "space_group": "P2_1/c", "property": "orbital make-up of the electronic states", "method": {"name": "r²SCAN, with Löwdin's projections of the states", "program": "our DFT code", "known_error": "In our tests on 61 crystals, our DFT code and VASP agreed within 0.05 eV on a centre and 1 point on a share nine times in ten, but another choice of orbitals often changes a share by 10 to 60% of itself, and typically moves a centre by 0.1 eV, or by 0.3 for an early metal's d and 0.7 for a metal's p."}, "notes": ["Our DFT code projects the states on free atoms' orbitals, made orthogonal by Löwdin's method, and our own script averages over energy, so counts and shares are approximate.", "A shell's centre is the mean energy of the middle 80% of its filled states, over all its element's atoms, and its marks are the means around their 10% and 90% points. Its count includes its share of the bonds, so a formally empty shell has one too.", "What a shell has below the lowest energy that is counted, as in the 2s bands of N, O and F, is left out, so its count can be short.", "Energies are from the valence-band top, and states are counted down to −12 eV. A shell may have gaps between its marks, so its centre is a mean and needn't be a level. Weight in a distant band can pull a mark far out, and the centre too.", "The shares of the highest filled and the lowest empty state are means over any states that are degenerate with them. Those within 0.3 eV can differ, since a flatter band nearby can outweigh that state.", "The rest of the states lies in shells that aren't named, such as most elements' outer s, or in no orbital, as between the atoms. Most metals' empty p shells aren't projected on, so their neighbours' counts and shares take in part of that weight.", "The d shell of Pr is wide enough to take in part of the neighbours' states, so its weight in the filled states can be too high.", "These states are calculated without spin–orbit coupling, which would split Os 5d.", "The remaining notes are on the crystal's structure and ground state.", "Pr is calculated as trivalent, with its 4f electrons held in the core, so their moment and levels are left out. Its PAW file is pslibrary's, regenerated with an added f projector that was set by agreement with VASP.", "Pr's filled 4f level can really lie above the anions' bands, and narrow the gap greatly.", "With spin–orbit coupling a gap in r²SCAN is usually too narrow, so it needn't be nearer the real one than the gap without.", "The ground state's values with spin–orbit coupling are our DFT code's without it, plus the changes that VASP finds in r²SCAN, since our DFT code can't add it with our PAW files that hold 4f electrons in the core.", "The magnetic orders were compared without spin–orbit coupling, which is strong on Os, and can change which is lowest.", "r²SCAN can choose the wrong magnetic order, or give one to a crystal that really has none."], "caution": "The crystal's structure or ground state is in some doubt; see the notes after the results.", "values": {"filled_shells": {"Pr 5d": {"electrons_per_atom": 1.2, "centre_eV": -4.06, "lower_mark_eV": -6.2, "upper_mark_eV": -1.9}, "Os 5d": {"electrons_per_atom": 5.3, "centre_eV": -4.5, "lower_mark_eV": -6.5, "upper_mark_eV": -0.3}, "O 2p": {"electrons_per_atom": 4.9, "centre_eV": -3.54, "lower_mark_eV": -6.0, "upper_mark_eV": -1.8}}, "shares_within_0.3_eV_of_the_valence_band_top_percent": {"O 2p": 48, "Os 5d": 46, "Pr 5d": 4, "the rest": 3}, "shares_within_0.3_eV_of_the_conduction_band_bottom_percent": {"Os 5d": 61, "O 2p": 29, "Pr 5d": 6, "the rest": 3}, "shares_of_the_highest_filled_state_percent": {"O 2p": 51, "Os 5d": 45, "Pr 5d": 2, "the rest": 2}, "shares_of_the_lowest_empty_state_percent": {"Os 5d": 63, "O 2p": 26, "Pr 5d": 8, "the rest": 3}}, "structure": {"cell": {"a": 5.486, "b": 5.748, "c": 9.505, "beta": 124.84}, "sites": [["Li", "2a", 0, 0, 0], ["Pr", "4e", 0.2348, 0.0622, 0.7489], ["Os", "2d", 0.5, 0, 0.5], ["O", "4e", 0.1661, 0.1917, 0.4556], ["O", "4e", 0.2636, 0.7154, 0.4517], ["O", "4e", 0.3448, 0.0248, 0.2566]], "relaxed_in": "r²SCAN", "starting_structure": "a calculated one from the Materials Project"}, "ground_state": {"method": "r²SCAN", "program": "our DFT code", "energy_above_hull_meV_per_atom": 0, "magnetic_order_without_4f_moments": "antiferromagnetic"}, "notes_on_the_results": {"notes": ["The remaining notes are on the crystal's structure and ground state.", "The ground state's band edges weren't searched for again with spin–orbit coupling, so its gap with that may be too wide.", "Without a U, the gap in r²SCAN of a compound with moments on an open d shell can be several times too narrow."]}, "run_times": {"this_property": ["Our DFT code, r²SCAN single point with density of states (40 atoms, 4×4×4 k-mesh, 7×7×7 k-mesh for the density of states, spin-polarised): 20 min on 16 vCPUs (AMD EPYC)."]}}